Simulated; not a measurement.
{"formula": "Ti2FeCoPt2Al2", "space_group": "P-4m2", "property": "optical response and colour of a metal", "method": {"name": "r²SCAN", "program": "dft", "known_error": "In our tests on 21 metals, its reflectance near 633 nm missed the measured one by 4 percentage points in the median, but by 19 to 28 in copper, TiN and AuAl₂, and in an earlier test by 38 in VN."}, "notes": ["The spectrum is that of independent particles, without local fields or spin–orbit coupling. The free electrons' damping isn't calculated, but taken as 0.1 eV. The transitions between bands are smeared by 0.1 eV, and their lifetimes, which would smooth peaks and dips, are left out.", "A reflectance is a flat surface's at normal incidence, and the colour is that of its mirror reflection in daylight. They and ε are means over polarisations. The film is free-standing and has that mean ε, and the sunlight is AM1.5G. The sphere is far smaller than the wavelength, and a value for a range is a mean over photon energy. The dip is the lowest clear local minimum from 390 to 750 nm, and its place is only rough.", "These are the figures of the magnetic order that is given, and can change much with that order. The plasma energy and colour can be far off if the moments are false.", "The lowest plasmon is taken as the first energy at which ε₁ rises through zero with an ε₂ under 2, or under 5 if that zero is sharp. The strongest peak of energy loss can lie far higher. Over 8 eV ε₁ often grazes zero, so the plasmon can be many eV wide, and another zero could have counted. Its energy hasn't been tested against measurement.", "The remaining notes are on the crystal's structure and ground state.", "r²SCAN can give a metal moments that are too large, or that the real one lacks, and can choose the wrong order."], "values": {"unscreened_plasma_energy_of_free_electrons_eV": 3.05, "polarisation_of_plasmon_and_onset": "none, as they are those of the mean ε", "lowest_plasmon_eV": 17.51, "interband_onset_eV": null, "reflectance_percent": {"450 nm": 50, "550 nm": 48, "633 nm": 46, "650 nm": 47}, "permittivity_at_633_nm": {"ε1": 11, "ε2": 18}, "dip_in_reflectance": {"wavelength_nm": 610, "reflectance_percent": 46}, "interband_ε2": {"0.5 eV": 22, "0.75 eV": 20, "1 eV": 21, "1.25 eV": 19, "1.5 eV": 19, "2 eV": 17, "3 eV": 20, "5 eV": 9.4}, "colour_CIELAB": {"L*": 75, "a*": -2, "b*": -3, "C*": 4}, "sunlight_absorbed_by_an_opaque_piece_percent": 50, "daylight_through_a_10_nm_film_percent": 21, "width_of_hyperbolic_range_eV": 0.0, "absorption_of_a_small_sphere_in_water_um2_per_um3": {"400 to 700 nm": 9.6, "700 to 1350 nm": 4.2}, "mean_interband_ε2_from_800_to_2500_nm": 20}, "structure": {"cell": {"a": 4.286, "c": 6.075}, "sites": [["Ti", "2g", 0, 0.5, 0.2469], ["Fe", "1a", 0, 0, 0], ["Co", "1c", 0.5, 0.5, 0.5], ["Pt", "1b", 0.5, 0.5, 0], ["Pt", "1d", 0, 0, 0.5], ["Al", "2g", 0, 0.5, 0.7499]], "relaxed_in": "r²SCAN", "starting_structure": "a calculated one from the Open Quantum Materials Database"}, "ground_state": {"method": "r²SCAN", "program": "dft", "energy_above_hull_meV_per_atom": 0, "magnetic_order": "ferrimagnetic"}, "notes_on_the_results": {"notes": ["The free electrons' plasma energy is 3.05 eV (3.0 across c and 3.1 along c). The mean ε₁ first rises through zero at 0.57 eV, but with an ε₂ of 26 that is too damped to count as a plasmon. The lowest zero that is sharp, or has little loss, is the plasmon at 17.51 eV.", "Up to 8 eV, the mean ε₂ of the transitions between bands has a local peak of 26 at 2.5 eV. It is already over 1 at 0.3 eV, the lowest energy that is looked at, so no onset is given. A clear window, in which it stays under 1 just above the plasmon, is looked for only where the plasmon lies under 5 eV.", "The absorption of a small sphere of it in water has no strong, clear peak between 0.5 and 5 eV, but rises to 47 μm² per μm³ by 5 eV. The sphere's plasmon needs ε₁ near −3.5 and a small ε₂.", "From 5.67 eV to 6.02 eV, ε₁ is negative for one polarisation and positive for another, and that is the widest of several such stretches. But to count as hyperbolic it has to be larger in size than ε₂ in both, and no such range is 0.05 eV wide. Within that stretch it comes nearest at 5.76 eV, where ε is −0.31 + 9.8i across c and 0.30 + 9.7i along c."]}, "run_times": {"this_property": ["r²SCAN single point with independent-particle optics (8 atoms, 768 k-points, 384-point k-mesh for the optics, 117 bands, k·p interpolation between the k-points, spin-polarised): 3.0 min on 4 vCPUs (AMD EPYC)."]}}